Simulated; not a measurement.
{"formula": "RbGdHgS3", "space_group": "Cmcm", "property": "electric field gradients and quadrupole couplings", "method": {"name": "r²SCAN+rVV10", "program": "dft", "known_error": "These runs use the DFT code's usual PAW data, as the ground state did."}, "notes": ["The gradients are for atoms at rest. Vzz is the tensor's principal value of largest size. A coupling is the size of eQVzz/h, for the isotope's tabulated quadrupole moment Q (Stone, IAEA, INDC(NDS)-0833, 2021). A site's number counts its element's sites in the structure's order.", "Spin–orbit coupling is left out, which can move the gradients at and beside Gd and Hg. In our tests it moved some heavy elements' by next to nothing, and Bi's in Bi₂Se₃ by over half.", "The gradient at Gd is less sure than the known error says: in our tests on three metals, Gd's was 0.4 to 1.6 times the measured one.", "We haven't compared a gradient at Hg with measurement, so the known error doesn't cover it.", "The gradients are those of the magnetic state, whose order, uneven filling of the orbitals or slight distortion can give a site a gradient or an asymmetry that the structure's symmetry forbids. Where it makes a site's atoms differ, the largest is given. An NQR line leaves out the hyperfine field of that order, which would split it.", "The remaining notes are on the crystal's structure and ground state.", "The gap in r²SCAN+rVV10 is typically 20 to 30% too narrow, by our tests.", "r²SCAN+rVV10 can choose the wrong magnetic order, or give one to a crystal that really has none."], "values": {"sites": {"Rb": {"Vzz_1e21_V_per_m2": 2.07, "asymmetry": 0.14, "isotope": "87Rb", "quadrupole_coupling_size_MHz": 6.67, "highest_NQR_line_MHz": 3.35}, "Gd": {"Vzz_1e21_V_per_m2": 7.59, "asymmetry": 0.46, "isotope": "155Gd", "quadrupole_coupling_size_MHz": 233, "highest_NQR_line_MHz": 121}, "Hg": {"Vzz_1e21_V_per_m2": -25.9, "asymmetry": 0.24, "Vzz_axis": "along c", "isotope": "201Hg", "quadrupole_coupling_size_MHz": 242, "highest_NQR_line_MHz": 122}, "S1": {"Vzz_1e21_V_per_m2": -5.93, "asymmetry": 0.67, "isotope": "33S", "quadrupole_coupling_size_MHz": 9.95, "highest_NQR_line_MHz": 5.33}, "S2": {"Vzz_1e21_V_per_m2": 12.5, "asymmetry": 0.07, "isotope": "33S", "quadrupole_coupling_size_MHz": 21.0, "highest_NQR_line_MHz": 10.5}}}, "structure": {"cell": {"a": 4.13, "b": 14.609, "c": 10.701}, "sites": [["Rb", "4c", 0, 0.2624, 0.25], ["Gd", "4a", 0, 0, 0], ["Hg", "4c", 0, 0.5536, 0.25], ["S", "4c", 0, 0.9399, 0.25], ["S", "8f", 0, 0.3737, 0.5425]], "relaxed_in": "r²SCAN+rVV10", "starting_structure": "a calculated one, made by putting other elements into a structure from the Materials Project or the Crystallography Open Database and relaxing it with the learned potential PET-OMat"}, "ground_state": {"method": "r²SCAN+rVV10", "program": "dft", "energy_above_hull_meV_per_atom": 24, "magnetic_order": "antiferromagnetic"}, "run_times": {"this_property": ["r²SCAN+rVV10 single point with electric field gradients (24 atoms, 72 k-points, spin-polarised): 43 s on 16 vCPUs (Intel Xeon)."]}}